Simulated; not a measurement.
{"formula": "RbNa2NbO4", "space_group": "I-42m", "property": "lattice thermal conductivity", "of": {"temperature_K": 300}, "method": {"name": "the phonons' Boltzmann equation by relaxation times, with three-phonon and isotope scattering, and wave-like tunnelling between branches, on forces from r²SCAN", "program": "The DFT code and phono3py 4.13, with our own scripts for the force constants", "known_error": "In our tests near 300 K, some in PBEsol, crystals that were too anharmonic for this method or had imaginary modes came out at 0.3 to 4 times the measured value."}, "notes": ["The crystal is taken as perfectly ordered, and any mixing of its elements on one kind of site, as in a solid solution, would usually lower the conductivity, and greatly if their masses differ widely.", "Wavevectors q are in the reciprocal axes of the conventional cell.", "The remaining notes are on the crystal's structure and ground state.", "In a wide-gap oxide of Ti, V, Nb, Ta, Mo or W, the gap in r²SCAN is typically 0 to 15% below the measured edge of absorption, by our tests."], "caution": "Some of these results are doubtful; see the notes after them.", "structure": {"cell": {"a": 5.923, "c": 7.642}, "sites": [["Rb", "2a", 0, 0, 0], ["Na", "4d", 0, 0.5, 0.25], ["Nb", "2b", 0, 0, 0.5], ["O", "8i", 0.1814, 0.1814, 0.3603]], "relaxed_in": "r²SCAN", "starting_structure": "a calculated one from the Alexandria database"}, "values": {"conductivity_W_per_m_K": null}, "ground_state": {"method": "r²SCAN", "program": "dft", "energy_above_hull_meV_per_atom": 20, "magnetic_order": "none"}, "notes_on_the_results": {"notes": ["The conductivity isn't settled, since the fitted force constants give imaginary phonons, among them a long sound wave of 6i cm⁻¹ at q = (1/9, 0, 0) (in the Brillouin zone of I-42m), moving the atoms mostly perpendicular to c, with 32% of its kinetic energy on Nb, 29% on Rb, 23% on O and 16% on Na, which may be the fit's error or a real instability.", "With the imaginary modes simply left out, phono3py gives 3.2 W/(m K) at 300 K, as a mean over directions, with principal values from 2.4 to 3.5. That is by relaxation times and tunnelling, and without four-phonon scattering. It may be far off, and counts as no value. In our test in DFT, five real crystals with modes of up to 110i cm⁻¹ came out at 0.3 to 1.9 times their measured conductivities.", "A separate calculation of its harmonic spectrum, by frozen waves, found no imaginary mode at its own wavevectors."]}, "run_times": {"this_property": ["Drawing of randomly displaced supercells: 2 s on 4 vCPUs (AMD EPYC).", "r²SCAN single point, 142 runs: from 9 s (24 atoms, 12 k-points) to 44 s (40 atoms, 9 k-points) on 4 vCPUs (Intel Xeon), summing to 48 min.", "r²SCAN single point, 2 runs (40 atoms, 12 k-points): 9 s each on 16 vCPUs (Intel Xeon).", "r²SCAN DFPT permittivity and Born charges with their ground state (8 atoms, 75 k-points, further k-points of its own for the field's response): 17 s on 4 vCPUs (Intel Xeon).", "phono3py, harmonic phonons, after a fit of force constants to given forces (8 atoms, 1,134 q-points): 15 s on 16 vCPUs (AMD EPYC).", "phono3py, phonon Boltzmann transport by relaxation times with three-phonon scattering, after a fit of force constants to given forces (8 atoms, 1,134 q-points): 67 s on 16 vCPUs (AMD EPYC).", "Together these used 3.7 vCPU-hours."]}}